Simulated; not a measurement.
{"formula": "KNaCl2", "space_group": "R-3m", "property": "band gap", "method": {"name": "HSE06, without phonons or spin–orbit coupling, but for the values that name the coupling", "program": "dft"}, "values": {"band_gap_eV": 6.54, "gap_type": "direct", "valence_top_at": "Γ", "conduction_bottom_at": "Γ", "least_direct_gap_eV": 6.54, "band_gap_with_spin_orbit_eV": 6.5}, "structure": {"cell": {"a": 4.148, "c": 20.697}, "sites": [["K", "3a", 0, 0, 0], ["Na", "3b", 0, 0, 0.5], ["Cl", "6c", 0, 0, 0.2406]], "relaxed_in": "r²SCAN+rVV10", "starting_structure": "a calculated one from the Materials Project"}, "ground_state": {"method": "r²SCAN+rVV10", "program": "dft", "energy_above_hull_meV_per_atom": 18, "band_gap_eV": 5.79, "magnetic_order": "none"}, "notes_on_the_results": {"notes": ["The gap with spin–orbit coupling is HSE06's, less the 0.04 eV that the coupling takes from the gap in r²SCAN on this structure."], "on_the_method": {"known_error": "In our tests on 19 halides to which it gave over 6 eV, HSE06 was 2 eV narrower than the measured gap on average."}}, "run_times": {"this_property": ["HSE06 single point with band energies (4 atoms, 49 k-points, bands at 3 k-points): 7 s on 16 vCPUs (Intel Xeon).", "r²SCAN single point, 2 runs (4 atoms): 6 s (108 k-points) and 11 s (392 k-points) on 4 vCPUs (Intel Xeon).", "r²SCAN single point with band energies, 2 runs (4 atoms, 108 k-points): 7 s (bands at 3 k-points) and 8 s (bands at 68 k-points) on 4 vCPUs (Intel Xeon).", "r²SCAN+SOC single point with band energies (4 atoms, 108 k-points, with a search for the band edges over many further k-points): 5 s on 16 vCPUs (Intel Xeon).", "Together these used 5.3 vCPU-minutes.", "Of these, the runs added for a study of the band edges with spin–orbit coupling (methods run: r²SCAN, r²SCAN+SOC) used 3.5 vCPU-minutes.", "A calculation may also rest on runs that weren't added for it."]}}